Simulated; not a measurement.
{"stack_from_the_bottom_up": "N-terminated rock-salt TaN(111) | Ir(111)", "subject": "The electrical resistance and the adhesion of a clean, sharp join of two conductors, as at the floor of a via in a chip's wiring.", "series": ["Sharp joins of Ir and rock-salt TaN (what changes is their faces or their orientation, and with those the strains of the match)", "Sharp joins with N-terminated rock-salt TaN(111) (what changes is the other conductor, and with it the match of the lattices)", "Sharp joins with Ir(111) (what changes is the other conductor, and with it the match of the lattices)"], "method": {"structure": "Plane-wave PAW r²SCAN in our DFT code, at 0 K, with a smooth cutoff centred on 570 eV and no spin–orbit coupling. The slab has 44 atoms and 25 Å², with vacuum beyond it and a dipole correction. Its crystals share one plane lattice, at which each bulk was relaxed along the normal. Each lead's outer planes keep that bulk's spacing, and the upper ones move as one block. The rest was relaxed with 28 k-points in the plane and 0.2 eV of Gaussian smearing, without spin.", "search": "The search had two stages. In the first, the learned potentials PET-MAD-XS and PET-MAD tried 585 relaxations and short anneals. Those varied each crystal's translation and twin, and the number of each lead's atoms at its face (by whole formula units), which come from or go to its bulk. They kept only unmixed forms whose crystals stayed near their sites beneath their outermost atoms, of which r²SCAN relaxed 6. But this face of TaN can rebuild, so in the second stage it relaxed 6 starts that were made by a fixed rule. Under a perfect face of the conductor, one Ta atom of the outer plane, or about a third, two thirds or all of them, were lifted 1.9 Å, through the N plane. In another start that N plane was slipped sideways. One more Ta was lifted in the first stage's lowest form, and in the second's for as long as that gained. A slip that ended low was tried with the first stage's other counts of atoms too. On the relaxations' k-points the second stage's lowest ended 1.52 J/m² (43% of the work that is given) under the first's, and the lowest on finer k-points is given. Each of those starts had one translation and twin, so a lower form may well exist, and no barrier to rebuilding was calculated. The quoted tests of the search, the relaxed depth and the occupations don't cover a rebuilt form such as this one. The faces' cuts, their orientation and the repeat were chosen, and no deeper mixing or reaction was tried.", "resistance": "Landauer transmission at zero bias between two semi-infinite perfect crystals, from plane-wave PAW DFT in our DFT code, in r²SCAN, PBEsol, LAK (the meta-GGA of Lebeda, Aschebrock and Kümmel) and PBEsol+SOC (with spin–orbit coupling), all on one structure. The junction's potential comes from a slab of 91 atoms, with about 15 Å or more of each crystal, k-points that span 38 Å or more, a Gaussian smearing of 0.1 eV and no search for lower electronic states. Each crystal's potential comes from a bulk run of its own. The plane waves fade out smoothly around 570 eV in r²SCAN, 480 eV in PBEsol, 570 eV in LAK and 480 eV in PBEsol+SOC. The conductance per area, G, is averaged over the electrons' energies at 300 K, with the atoms at rest, and is summed over 202 inequivalent k-points in r²SCAN, on a fixed mesh of 20×20. With G₁ and G₂ the perfect crystals' ballistic conductances, the specific resistance is 1/G − (1/G₁ + 1/G₂)/2, a formula that takes the arriving electrons' directions to be randomised. 1 fΩ m² is 10⁻¹⁵ Ω m².", "adhesion": "The work of adhesion parts two materials. A bare lead is left with a perfect, pure face, for which any atoms come from or go to its bulk. The lower TaN was also relaxed bare from its form in the stack, which ended 2.76 J/m² (77.9% of the work) over that face. Each half keeps the stack's plane lattice, and was shaken and relaxed by r²SCAN, with no search for reconstructions. The energies are single points with 66 k-points and 0.15 eV of smearing, extrapolated to none, each with a search for lower electronic states, which tries other magnetic orders in r²SCAN only. PBEsol and RPBE use r²SCAN's structures, scaled evenly to their own mean volume of the two leads."}, "checks_and_errors": {"resistance": "This method missed its lab check. On sharp joins of 27 pairs of elemental metals, the main method differed from the resistances measured in cold, mostly sputtered multilayers by a factor of 1.8 on average, with 16 too high, and several off by over threefold. A magnet counted by a quarter of the sum of its two spins' resistances. Without the 4 pairs that mix most in those samples the mean factor was 1.6. Where two pairs' measurements differ by over 75%, it ordered them rightly 83% of the time. Through a layer of h-BN it was many orders of magnitude under the one measurement, whose transferred sheet may not have been in clean contact. We found no usable measurement for a conducting liner, a residue or a compound's join. As a second code, SIESTA with TBtrans repeated 88 of our smaller junctions in PBEsol, on the same structures and by the same formula. Of those, 53 had a liner or residue, and 81 were drawn at random. It gave no result on 2 more. It hadn't finished 2 more. Our DFT code's whole resistance differed from SIESTA's by a median 1.9%, and by at most 17%.", "adhesion": "Works of adhesion missed our lab check, on 12 similar pairs, nearly all with Cu. Clean cells at 0 K differed from the measurements, most of which were made hot, by 99% of their size on average (10 too high).", "our_tests_of_these_stacks": "In 12 stacks, longer leads with refined k-points moved the resistance by under 4%, but by 9% through graphene. In eight, denser k-points moved the work by under 1%. Relaxing 4 Å more of each lead moved the work by up to 3%, and the resistance by up to 4% in six joins and by 5, 9 and 21% through three crystalline films. In 12 joins drawn at random, a search of twice the effort from another seed found a form over 0.01 J/m² lower once, by 0.02 J/m². Another orientation can change both values far more. ", "limits": "A real join is often rough, mixed or contaminated. A small repeat has no widely spaced misfit dislocations, and fixes the crystals' orientation and strain. Rock-salt TaN is an exception to that test of the relaxed depth. Against most of our conductors the main method rebuilds this face of TaN, which can raise the resistance severalfold or more, while PBEsol often prefers it whole. A real interface needn't reach its lowest form, so the values are only a rough guide to one."}, "layers_in_r²SCAN": {"lower TaN": {"crystal": "rock salt", "surface_cells": 3, "principal_strains_in_the_plane_percent": [0.5, 0.5], "strain_along_the_normal_percent": -0.7}, "upper Ir": {"crystal": "fcc", "surface_cells": 4, "principal_strains_in_the_plane_percent": [-0.5, -0.5], "strain_along_the_normal_percent": 0.3, "least_angle_between_its_closest_rows_of_metal_atoms_and_those_of_the_crystal_below_deg": 30}, "atoms_added_to_the_lower_and_the_upper_lead's_perfect_face": [0, 0]}, "resistance": {"by_method": {"r²SCAN": {"conductance_per_fOhm_m2": 0.1106, "perfect_crystal's_ballistic_conductance_per_fOhm_m2": {"lower TaN": 1.68, "upper Ir": 1.89}, "percent_of_channels_reflected": {"lower TaN": 93.4, "upper Ir": 94.1}, "percent_that_must_reflect_for_want_of_a_channel_at_the_same_wavevector_of_this_cell": {"lower TaN": 4.0, "upper Ir": 15.0}, "change_in_the_resistance_on_every_other_k_point_percent": 0.9}, "PBEsol": {"conductance_per_fOhm_m2": 0.1341, "perfect_crystal's_ballistic_conductance_per_fOhm_m2": {"lower TaN": 1.68, "upper Ir": 1.91}, "percent_of_channels_reflected": {"lower TaN": 92.0, "upper Ir": 93.0}, "percent_that_must_reflect_for_want_of_a_channel_at_the_same_wavevector_of_this_cell": {"lower TaN": 4.0, "upper Ir": 15.0}, "change_in_the_resistance_on_every_other_k_point_percent": 1.8}, "LAK": {"conductance_per_fOhm_m2": 0.09665, "perfect_crystal's_ballistic_conductance_per_fOhm_m2": {"lower TaN": 1.68, "upper Ir": 1.86}, "percent_of_channels_reflected": {"lower TaN": 94.2, "upper Ir": 94.8}, "percent_that_must_reflect_for_want_of_a_channel_at_the_same_wavevector_of_this_cell": {"lower TaN": 5.0, "upper Ir": 14.0}, "change_in_the_resistance_on_every_other_k_point_percent": 0.6}, "PBEsol+SOC": {"conductance_per_fOhm_m2": 0.128, "perfect_crystal's_ballistic_conductance_per_fOhm_m2": {"lower TaN": 1.58, "upper Ir": 1.84}, "percent_of_channels_reflected": {"lower TaN": 91.9, "upper Ir": 93.0}, "percent_that_must_reflect_for_want_of_a_channel_at_the_same_wavevector_of_this_cell": {"lower TaN": 4.0, "upper Ir": 17.0}, "change_in_the_resistance_on_every_other_k_point_percent": -1.5}}, "range_across_methods_as_percent_of_their_mean": 35.6, "what_it_adds_to_a_via_of_10_by_10_nm_in_r²SCAN_ohm": 84.8, "specific_resistance_if_the_join_scattered_every_electron_at_random_from_r²SCAN's_leads_fOhm_m2": 0.563, "from_a_separate_search_with_only_the_TaN's_outer_two_planes_free": {"form": "It's that search's lowest form with whole leads, whereas the given form is rebuilt, so the two differ in more than their depth.", "atoms_added_to_the_lower_and_the_upper_lead's_perfect_face": [0, -1]}}, "adhesion": {"lower TaN | upper Ir": {"work_of_adhesion_J_m2": {"r²SCAN": 3.54, "PBEsol": 2.85, "RPBE": 3.11}, "work_functions_of_the_parted_faces_in_r²SCAN_eV": {"lower half": 5.3, "upper half": 5.57}}}, "other_low_forms": [{"r²SCAN_energy_over_the_given_form_J_m2": 2.386, "PBEsol_single_point_energy_over_the_given_form_J_m2": 1.529, "RPBE_single_point_energy_over_the_given_form_J_m2": 2.584, "atoms_added_to_the_lower_and_the_upper_lead's_perfect_face": [0, -1], "notes": ["It's the lowest relaxed form whose crystals are whole, and rebuilt ones that aren't listed may lie under it."]}], "with_copper_for_comparison": {"N-terminated rock-salt TaN(111) | Cu(111)": {"work_of_adhesion_J_m2": {"r²SCAN": 1.37, "PBEsol": 1.19, "RPBE": 0.79}, "notes": ["It's that search's lowest form with whole leads, whereas the given form is rebuilt, so the two differ in more than their depth.", "Its TaN's face is rebuilt, and its lowest whole form has 2.51 fΩ m² in r²SCAN.", "In r²SCAN a form that is only 0.008 J/m² higher has 1.32 times this resistance, so the value hangs on which of them forms."]}, "Cu(111) | Ir(111)": {"work_of_adhesion_J_m2": {"r²SCAN": 3.39, "PBEsol": 3.57, "RPBE": 2.62}}}, "bonds_and_charges_in_r²SCAN": {"lower TaN | upper Ir": {"about": "The lower TaN's first layer here also takes in atoms from beneath its outermost ones, and the spacing counts from the mean height of them all.", "their_ranges_of_heights_A": [1.16, 0.08], "pairs_of_the_two_materials": {"N-Ir": {"shortest_A": 3.36}, "Ta-Ir": {"shortest_A": 2.48, "within_3.43_A": {"per_nm2": 47.3, "mean_A": 2.96}}}, "atoms_at_the_interface": {"lower TaN": {"N": {"atoms": 3, "mean_bader_charge_e": -1.59}, "Ta": {"atoms": 3, "mean_bader_charge_e": 2.05}}, "upper Ir": {"Ir": {"atoms": 4, "mean_bader_charge_e": -0.48}}}}, "the leads' deeper relaxed planes": {"lower TaN": {"N": {"atoms": 6, "mean_bader_charge_e": -1.67}, "Ta": {"atoms": 3, "mean_bader_charge_e": 2.44}}, "upper Ir": {"Ir": {"atoms": 8, "mean_bader_charge_e": -0.01}}}, "net_bader_charge_e_per_nm2": {"lower TaN": 7.7, "upper Ir": -7.7}}, "notes": ["At the TaN's face with the upper Ir, all of the outer plane's 3 Ta atoms in a repeat lie 2.3 Å out from their sites, beyond the outer N plane's mean height. So that face is N-terminated only as it was cut. Beneath that N plane, one level of the TaN is crossed by only 1 Ta–N bond under 2.6 Å, for the crystal's 9.", "The rebuilding reaches the TaN's deepest free Ta plane, and so might go further in a deeper slab.", "Its work is counted to the lower of two forms of the bare TaN, rebuilt or as cut, and so needn't be that of a quick cleavage. No cut within the TaN was tried, though it has all but split, and would probably part there for far less.", "The TaN's first layer, whose spacing and charges are given, takes in any Ta that lies as far out as some of its N."], "structure": {"about": "The relaxed slab. Its first 9 atoms and its next 8 are perfect crystal, which the lower and the upper lead continue.", "cell_A": [[5.4111, 0.0, 0.0], [-2.7056, 4.6861, 0.0], [0.0, 0.0, 33.0]], "atoms_A": [["Ta", 0.0, 0.0, 9.021], ["Ta", 0.0, 3.124, 9.021], ["Ta", 2.706, 1.562, 9.021], ["N", 0.902, 1.562, 7.76], ["N", 3.607, 0.0, 7.76], ["N", -1.804, 3.124, 7.76], ["Ta", -0.902, 1.562, 6.5], ["Ta", 1.804, 0.0, 6.5], ["Ta", 1.804, 3.124, 6.5], ["Ir", -0.452, 0.78, 25.324], ["Ir", 2.253, 0.78, 25.324], ["Ir", 0.901, 3.123, 25.324], ["Ir", -1.805, 3.123, 25.324], ["Ir", 0.901, 1.561, 27.549], ["Ir", 3.606, 1.561, 27.549], ["Ir", 2.254, 3.904, 27.549], ["Ir", -0.452, 3.904, 27.549], ["N", 0.905, 1.564, 15.536], ["N", 3.606, 0.002, 15.524], ["N", -1.804, 3.125, 15.194], ["Ta", -0.917, 1.586, 16.35], ["Ta", -0.913, 4.661, 16.352], ["Ta", 1.833, 3.132, 16.352], ["N", 0.031, 3.129, 12.564], ["N", 2.692, 1.534, 12.561], ["N", -0.019, 0.027, 12.562], ["Ta", -1.804, 3.125, 13.184], ["Ta", 0.9, 1.566, 11.683], ["Ta", 3.61, 0.002, 11.354], ["N", 1.742, 0.031, 10.193], ["N", 1.807, 3.054, 10.194], ["N", -0.842, 1.603, 10.195], ["Ir", -0.416, 0.726, 18.627], ["Ir", 2.279, 0.835, 18.633], ["Ir", 0.839, 3.115, 18.629], ["Ir", -1.803, 3.121, 18.554], ["Ir", -0.474, 3.934, 20.902], ["Ir", 2.241, 3.869, 20.901], ["Ir", 3.644, 1.568, 20.901], ["Ir", 0.901, 1.561, 20.9], ["Ir", 3.606, -0.001, 23.118], ["Ir", 0.892, 0.0, 23.125], ["Ir", -0.448, 2.349, 23.125], ["Ir", 2.257, 2.334, 23.125]]}, "run_times": ["r²SCAN relaxation of a bulk crystal, in our DFT code, 2 runs (1 to 2 atoms): 6 to 7 s each on 8 vCPUs (AMD EPYC).", "r²SCAN relaxation of the bulk crystals on their common plane lattice, in our DFT code (2 atoms): 26 s on 16 vCPUs (Intel Xeon Platinum 8488C).", "search for the stack's forms with the learned potentials PET-MAD-XS and PET-MAD, 4 runs (43 atoms): 244 to 562 s each on 16 vCPUs (AMD EPYC).", "r²SCAN relaxation of the stack, in our DFT code, 11 runs (43 to 44 atoms): 224 to 2,229 s each on 16 vCPUs (AMD EPYC, Intel Xeon).", "r²SCAN single point of a strained bulk crystal, in our DFT code (1 atoms): 28 s on 16 vCPUs (Intel Xeon).", "r²SCAN relaxation of the stack, in our DFT code, 4 runs (43 to 44 atoms): 27 to 47 s each on one H100.", "r²SCAN single point, in our DFT code, 5 runs (20 to 44 atoms): 387 to 2,284 s each on 16 vCPUs (AMD EPYC, Intel Xeon).", "r²SCAN relaxation of one of the parted halves, in our DFT code, 3 runs (20 to 24 atoms): 51 to 83 s each on 16 vCPUs (AMD EPYC, Intel Xeon).", "PBEsol relaxation of a bulk crystal, in our DFT code (2 atoms): 10 s on 16 vCPUs (Intel Xeon).", "PBEsol relaxation of a bulk crystal, in our DFT code (1 atoms): 5 s on 8 vCPUs (AMD EPYC).", "PBEsol single point, in our DFT code, 4 runs (20 to 44 atoms): 116 to 603 s each on 16 vCPUs (AMD EPYC, Intel Xeon, Intel Xeon 6975P-C).", "RPBE relaxation of a bulk crystal, in our DFT code (2 atoms): 6 s on 16 vCPUs (Intel Xeon).", "RPBE relaxation of a bulk crystal, in our DFT code (1 atoms): 5 s on 8 vCPUs (AMD EPYC).", "RPBE single point, in our DFT code, 4 runs (20 to 44 atoms): 150 to 447 s each on 16 vCPUs (AMD EPYC, Intel Xeon).", "r²SCAN transmission in our DFT code, 2 runs (81 to 91 atoms): 42 to 51 s each on one H100.", "PBEsol transmission in our DFT code, 2 runs (81 to 91 atoms): 38 to 43 s each on one H100.", "LAK transmission in our DFT code, 2 runs (81 to 91 atoms): 48 to 63 s each on one H100.", "PBEsol+SOC transmission in our DFT code, 2 runs (81 to 91 atoms): 147 to 162 s each on one H100.", "r²SCAN transmission in our DFT code (90 atoms): 1,997 s on 32 vCPUs (Intel Xeon).", "PBEsol single point of a strained bulk crystal, in our DFT code (1 atoms): 22 s on 16 vCPUs (Intel Xeon).", "RPBE single point of a strained bulk crystal, in our DFT code (1 atoms): 45 s on 16 vCPUs (Intel Xeon)."]}